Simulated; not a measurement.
{"formula": "Zr3NiRh2Zn3", "space_group": "P-62m", "property": "Bader charges", "method": {"name": "r²SCAN, with Bader's analysis of the density", "program": "our DFT code", "known_error": "In our tests on over 100 crystals, our DFT code's and VASP's mean charges of an element differed by 0.01 e in the median, and by about 0.3 e at most, in perchlorates, where our DFT code's match a calculation with all the electrons."}, "notes": ["A Bader charge is not an oxidation state: in a salt it's usually smaller, and in an alloy it also counts how the atoms share the space.", "Our own script averages the atoms' charges, and gives any maximum of the density on a bond between two like atoms of a non-metal or metalloid to those atoms.", "Electrons between the atoms, as in an electride, count as an atom's unless the density has a maximum there."], "values": {"mean_charges_e": {"Zr": 1.6, "Ni": -0.84, "Rh": -1.66, "Zn": -0.22}, "mean_basin_volumes_Å3": {"Zr": 14.0, "Ni": 15.5, "Rh": 21.9, "Zn": 15.2}}, "structure": {"cell": {"a": 7.021, "c": 3.441}, "sites": [["Zr", "3f", 0.4027, 0, 0], ["Ni", "1a", 0, 0, 0], ["Rh", "2d", "1/3", "2/3", 0.5], ["Zn", "3g", 0.7514, 0, 0.5]], "relaxed_in": "r²SCAN", "starting_structure": "a calculated one from the Open Quantum Materials Database"}, "ground_state": {"method": "r²SCAN", "program": "our DFT code", "energy_above_hull_meV_per_atom": 30, "magnetic_order": "none"}, "run_times": {"this_property": ["Our DFT code, r²SCAN single point with Bader charges (9 atoms, 686 k-points): 39 s on 4 vCPUs (AMD EPYC)."]}}